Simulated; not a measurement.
{"formula": "Rb8H3Cl4F", "space_group": "R-3m", "property": "refractive index and optical absorption", "method": {"name": "r²SCAN+rVV10 by independent particles, moved to HSE06's gap, without excitons, local fields, phonons or spin–orbit coupling", "program": "dft", "known_error": "In our tests on 54 crystals with direct gaps over 1.2 eV, it missed the refractive index measured below the gap by 3% on average, while Abbe numbers were about a quarter too high, and absorption near the edge was often only half the measured."}, "notes": ["The onsets rest on HSE06's gap, which is too narrow in such halides, and leave out excitons, which lower a real edge and so take back part of that error. In our tests on five, that gap lay from 1.5 eV under the measured edge of absorption to 0.3 above it.", "Coordinates of k are in the reciprocal axes of the conventional cell.", "The remaining notes are on the crystal's structure and ground state.", "The gap in r²SCAN+rVV10 is typically 20 to 30% too narrow, by our tests."], "values": {"refractive_index_at_long_wavelengths": 1.56, "electronic_permittivity": 2.45, "refractive_index_at_589_nm": 1.59, "birefringence_at_long_wavelengths": 0.005, "birefringence_at_589_nm": 0.005, "abbe_number": 33, "onset_of_direct_absorption_at_1_per_μm_eV": 5.06, "onset_above_band_gap_eV": 0.26, "onset_of_direct_absorption_at_10_per_μm_eV": 5.32, "direct_absorption_at_589_nm_per_μm": 0, "efficiency_of_an_ideal_solar_cell_0.5_μm_thick_by_direct_absorption_percent": 0.0}, "structure": {"cell": {"a": 8.746, "c": 21.643}, "sites": [["Rb", "6c", 0, 0, 0.2413], ["Rb", "18h", 0.1629, 0.8371, 0.5732], ["H", "9d", 0.5, 0, 0.5], ["Cl", "3a", 0, 0, 0], ["Cl", "9e", 0.5, 0, 0], ["F", "3b", 0, 0, 0.5]], "relaxed_in": "r²SCAN+rVV10", "starting_structure": "a calculated one from the Alexandria database"}, "ground_state": {"method": "r²SCAN+rVV10", "program": "dft", "energy_above_hull_meV_per_atom": 21, "magnetic_order": "none"}, "notes_on_the_results": {"notes": ["Every transition is moved up by 0.72 eV, which makes the least direct gap 4.79 eV, as in HSE06. That is also its band gap. The calculated cell is nearly 4 copies of a smaller one, whose bands it folds together, so the least direct gap here may be an indirect gap of that smaller cell.", "The transition across r²SCAN+rVV10's least direct gap, at the zone-boundary point k = (0, 0, 1.5) in this cell's folded zone, is weak: its Kane energy 2|p|²/m is 0.11 eV, as a mean over polarisations (0.16 across c and 0.00 along c). That is summed over the 2 transitions within about 0.03 eV of the lowest. The first transition at that point whose mean Kane energy is 1 eV or more lies 0.25 eV higher.", "Some polarisation reaches 1 per μm at 5.04 eV, and at 5.16 eV all of them do, a spread of 0.12 eV. By axis, it is first reached at 5.16 eV across c and 5.04 eV along c.", "Up to 12 eV, the mean ε₂, smoothed by 0.1 eV, has peaks of 2.2 at 5.6 eV, 2.6 at 8.5 eV and 2.0 at 9.3 eV."]}, "run_times": {"this_property": ["HSE06 single point with band energies (16 atoms, 16 k-points, bands at 2 k-points): 25 s on 16 vCPUs (Intel Xeon).", "r²SCAN+rVV10 single point with independent-particle optics (16 atoms, 50 k-points, 139 bands, k·p interpolation between the k-points): 44 s on 4 vCPUs (AMD EPYC).", "r²SCAN+rVV10 single point with independent-particle optics (16 atoms, 50 k-points, 1 k-point for the optics, 41 empty bands): 27 s on 4 vCPUs (AMD EPYC).", "Together these used 11 vCPU-minutes."]}}